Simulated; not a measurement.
{"material": "amorphous SiO₂", "defect": "P in place of Si", "method": "These results are calculated by density functional theory, in the hybrid HSE06 unless a key names another functional. The film is modelled by 6 periodic cells, with no surface, which were chosen from 12 for a low energy, a wide gap and few dangling bonds. First the learned potential PET-MAD-S 1.6 quenched them from the melt at about 80 K/ps, with springs to keep hot anions from pairing. r²SCAN then aged each by keeping whichever of over 100 local disturbances lowered it, and r²SCAN+rVV10 relaxed it to zero stress. Plain r²SCAN then relaxed its atoms once more. Each site is a random Si atom of a cell. The film only relaxes about the defect, and isn't melted or annealed with it, so an impurity that was there during growth may be bonded otherwise. Our plane-wave PAW DFT code relaxed each charge at fixed volume and spin, first in r²SCAN (500 eV) from distorted starts and from the neighbouring charges' structures, and then in HSE06 (450 eV) from the best of those, at the k-point (¼, ¼, ¼), with Γ too for the band edges. Spin–orbit coupling and zero-point motion are left out. Charged cells have Kumagai and Oba's correction, and vertical levels that of Gake et al., both in our own code, with the film's dielectric constants from perturbation theory in r²SCAN, at Γ in one to three of its cells.", "known_error": "In our tests, mostly on vacancies, H and main-group guests in oxides and nitrides, a site's thermodynamic level in HSE06 moved by 0.05 eV in VASP at the same structures (root mean square), by 0.2 in a cell four times as large, and by 0.2 with 60% more starts, which moved a mean of six sites by 0.1. Most hardly moved, and a few by 1 eV or more. Those starts moved HSE06's vertical levels by 0.4 eV, and formation energies in both HSE06 and r²SCAN by 0.2, apart from two sites in Si₃N₄. Where we compared them, HSE06's gaps of such cells lay from about 1.5 eV under measured ones (SiO₂ and AlN) to about 1 over (Nb₂O₅), so whether a level near an edge is in a real film's gap isn't settled.", "check_against_measurements": "In HSE06, eleven vertical levels in amorphous oxides were 0.9 eV from measured absorption, photoemission and detrapping energies (root mean square), which misses our bar of 0.6, though an absorption also has the attraction that these leave out. The error in a change was 1.2 eV, against 2.1 for predicting none. HSE06's thermodynamic levels in two silicate glasses failed against redox potentials in melts: under 80% of pairs were in order, and changes were worse than predicting none. A melt compensates each charge and these cells don't, and the errors follow the defect's charge, by about 1 eV for each unit.", "warnings": ["Some of these results are doubtful; see the notes after them."], "definitions": "A level is the Fermi level at which two relaxed charges are equal in energy, whatever barrier lies between them. A vertical level keeps the atoms of its first charge, and has no attraction between electron and hole. Each method's edges are its own highest filled and lowest empty levels of the same cell with nothing added. They can be tail states, and they and the film's own traps can lie on the miscoordinated atoms that a fast quench leaves. U is the level at which a charge gains an electron less that at which it loses one. It is given only at sites where every carrier is on or beside the defect, and the spin on the P changes in both steps with no bond between anions made or broken, so its mean needn't be the difference of the mean levels. A carrier counts as spread if under about half of it lies in a sphere of 15 atoms' volume. So small a cell can't hold a shallow, hydrogen-like state. A state with no unpaired electron is spin-restricted. Each method has its own state of each charge, which is the lowest that it found, except that one with a spread carrier has to be 0.7 eV lower to count, and one with a carrier trapped elsewhere 0.5 eV. Charges that weren't tried can be lower, as the film itself can trap further carriers. A bond is any contact within 0.45 Å of the covalent radii's sum that no third atom bridges at over 80°. Formation energies have the Fermi level at the method's own valence edge, and exchange atoms with black P and Si. They leave out what the glass itself gained, where undoing the defect shows a gain. If the P held all the change, its formal valence would be the charge plus 4. An atom's spin or share is that in its Voronoi cell.", "charges_tried": ["+1", "0", "−1"], "site": "3 of 6", "place_angstrom": [5.91, 4.7, 10.13], "bonds_of_the_Si_that_was_there_in_r2scan": "O at 1.61, O at 1.61, O at 1.61, O at 1.63 Å", "the_host_cells_atoms_by_number_of_bonds_in_r2scan": {"O": {"2": 72}, "Si": {"4": 36}}, "structure_before_relaxing_made_from_the_r2scan_host": {"lattice_angstrom": [[11.573, 0.278, -0.173], [0.278, 11.647, -0.398], [-0.173, -0.398, 12.012]], "positions_angstrom": {"O1": [11.55, 1.8, 0.83], "O2": [6.22, 11.76, 7.34], "O3": [9.06, 4.94, 7.55], "O4": [9.46, 1.67, 4.5], "O5": [2.82, 9.29, 10.07], "O6": [7.83, 0.16, 9.58], "O7": [5.97, 9.45, 3.18], "O8": [5.04, 8.09, 9.3], "O9": [9.36, 8.62, 0.98], "O10": [10.92, 0.62, 6.37], "O11": [7.13, 5.08, 9.16], "O12": [0.29, 8.32, 0.13], "O13": [6.18, 2.17, 6.28], "O14": [11.46, 4.52, 8.47], "O15": [6.84, 6.25, 6.73], "O16": [9.42, 6.23, 2.07], "O17": [9.95, 2.42, 8.13], "O18": [7.97, 3.73, 5.26], "O19": [4.25, 6.67, 6.3], "O20": [4.4, 7.66, 2.12], "O21": [3.64, 11.32, 11.55], "O22": [7.16, 9.54, 8.37], "O23": [1.06, 10.72, 11.32], "O24": [9.03, 8.34, 3.58], "O25": [0.81, 1.28, 8.5], "O26": [10.84, 4.31, 1.14], "O27": [2.21, 3.88, 9.85], "O28": [11.27, 8.5, 5.04], "O29": [9.69, 3.98, 3.41], "O30": [7.28, 8.12, 10.61], "O31": [9.84, 0.25, 11.17], "O32": [7.1, 7.46, 2.0], "O33": [9.38, 9.54, 9.69], "O34": [6.67, 11.41, 4.75], "O35": [1.03, 6.26, 1.43], "O36": [5.77, 2.05, 1.22], "O37": [2.91, 9.65, 0.79], "O38": [0.55, 5.64, 10.83], "O39": [10.62, 11.47, 8.32], "O40": [3.7, 2.53, 2.79], "O41": [3.81, 9.52, 7.5], "O42": [4.88, 0.26, 3.14], "O43": [10.87, 10.9, 0.81], "O44": [11.3, 9.16, 2.58], "O45": [2.97, 0.24, 9.46], "O46": [2.83, 4.79, 7.46], "O47": [3.2, 2.32, 7.94], "O48": [2.83, 7.27, -0.07], "O49": [8.33, 0.5, 6.56], "O50": [5.54, 6.06, 10.92], "O51": [5.14, 8.74, -0.09], "O52": [2.07, 9.24, 5.57], "O53": [10.55, 3.68, 5.95], "O54": [6.18, 2.53, 3.71], "O55": [4.28, 10.4, 4.9], "O56": [2.76, 7.27, 8.41], "O57": [4.34, 1.89, 10.96], "O58": [8.51, 7.28, 8.47], "O59": [1.81, 7.33, 3.75], "O60": [1.57, 6.69, 6.22], "O61": [5.64, 11.17, 9.85], "O62": [9.91, 10.68, 4.3], "O63": [0.06, 3.0, 11.02], "O64": [4.72, 4.18, 9.17], "O65": [2.75, 4.99, 2.92], "O66": [5.87, 7.0, 4.3], "O67": [11.7, 5.56, 3.37], "O68": [1.82, 3.33, 1.11], "O69": [5.49, 4.56, 5.28], "O70": [2.43, 0.01, 6.89], "O71": [6.23, 3.59, 11.29], "O72": [4.28, 4.17, 0.85], "Si73": [10.28, 3.91, 7.55], "Si74": [9.55, 11.15, 9.48], "Si75": [2.54, 10.13, 11.44], "Si76": [1.23, 6.99, 0.02], "Si77": [10.85, 9.31, 1.02], "Si78": [2.36, 0.97, 8.18], "Si79": [3.82, 8.29, 0.74], "Si80": [5.73, 7.65, 10.69], "Si81": [1.28, 7.89, 5.18], "Si82": [9.57, 0.42, 5.51], "Si83": [10.37, 9.19, 3.91], "Si84": [8.11, 8.6, 9.3], "Si85": [7.85, 5.89, 7.96], "Si86": [3.59, 8.6, 8.82], "Si87": [5.63, 6.13, 5.65], "Si88": [6.75, 11.07, 8.69], "Si89": [8.7, 7.67, 2.13], "Si90": [0.65, 4.19, 10.08], "Si91": [2.87, 6.34, 7.09], "Si92": [5.47, 10.8, 3.89], "Si93": [10.89, 1.11, 7.92], "Si94": [5.82, 7.87, 2.92], "Si95": [3.24, 10.19, 6.12], "Si96": [6.72, 0.65, 6.44], "Si97": [4.03, 0.35, 10.66], "Si98": [0.32, 3.05, 0.6], "Si99": [9.45, 3.27, 4.8], "Si100": [10.43, 5.05, 2.49], "Si101": [5.29, 3.13, 0.09], "Si102": [1.47, 5.98, 2.95], "Si103": [3.26, 3.78, 8.63], "Si104": [3.12, 3.77, 1.92], "Si105": [5.14, 1.8, 2.71], "Si106": [6.44, 3.27, 5.12], "Si107": [11.2, 0.36, 0.21], "P108": [5.91, 4.7, 10.13]}}, "gap_in_hse06_ev": 7.48, "gap_in_r2scan_ev": 6.37, "levels": [{"charges": "+1/0", "above_valence_edge_in_hse06_ev": 5.45, "below_conduction_edge_in_hse06_ev": 2.03, "above_valence_edge_in_r2scan_ev": 4.48}, {"charges": "0/−1", "above_valence_edge_in_hse06_ev": 4.56, "below_conduction_edge_in_hse06_ev": 2.92, "above_valence_edge_in_r2scan_ev": 3.8}, {"charges": "+1/−1", "above_valence_edge_in_hse06_ev": 5.0, "below_conduction_edge_in_hse06_ev": 2.48, "above_valence_edge_in_r2scan_ev": 4.14}], "vertical_levels": [{"from_charge": "0", "to_charge": "+1", "above_valence_edge_in_hse06_ev": 1.7, "below_conduction_edge_in_hse06_ev": 5.78}, {"from_charge": "0", "to_charge": "−1", "above_valence_edge_in_hse06_ev": 7.25, "below_conduction_edge_in_hse06_ev": 0.23}, {"from_charge": "−1", "to_charge": "0", "above_valence_edge_in_hse06_ev": 2.06, "below_conduction_edge_in_hse06_ev": 5.41}], "u_by_charge_in_hse06_ev": {"0": -0.89}, "states_in_hse06": [{"charge": "+1", "unpaired_electrons": 0, "lowest_of_the_charges_tried_at_fermi_levels": "below 5.00 eV", "formation_energy_in_r2scan_ev": 0.11, "correction_included_in_hse06_ev": 0.43, "bonds_of_the_added_P": "O at 1.52, O at 1.52, O at 1.52, O at 1.54 Å", "unpaired_electrons_tried_in_either_method": [0], "starts": {"HSE06": 1, "r²SCAN": 8}, "largest_force_ev_per_angstrom": 0.039, "relaxed_positions_of_atoms_that_moved_over_0.15_angstrom": {"O3": [8.95, 4.76, 7.71], "O71": [6.15, 3.71, 11.22]}}, {"charge": "0", "unpaired_electrons": 1, "carriers": "on or beside the defect", "formation_energy_in_r2scan_ev": 4.59, "bonds_of_the_added_P": "O at 1.58, O at 1.59, O at 1.68, O at 1.69 Å", "atoms_with_most_spin": [{"atom": "P108", "spin": 0.57}, {"atom": "O11", "spin": 0.17, "from_the_added_atom_angstrom": 1.7, "bonds": "Si at 1.61, P at 1.69 Å"}, {"atom": "O71", "spin": 0.13, "from_the_added_atom_angstrom": 1.7, "bonds": "Si at 1.62, P at 1.68 Å"}], "unpaired_electrons_tried_in_either_method": [1], "starts": {"HSE06": 1, "r²SCAN": 14}, "largest_force_ev_per_angstrom": 0.026, "relaxed_positions_of_atoms_that_moved_over_0.15_angstrom": {"O3": [8.79, 4.77, 7.81], "O11": [6.49, 5.57, 8.71], "O14": [11.32, 4.56, 8.53], "O15": [7.04, 6.34, 6.35], "O29": [9.63, 4.1, 3.49], "O30": [7.33, 7.98, 10.51], "O46": [3.02, 4.82, 7.48], "O50": [5.65, 5.9, 10.9], "O51": [5.19, 8.59, -0.19], "O53": [10.41, 3.77, 6.05], "O58": [8.52, 7.3, 8.28], "O64": [4.72, 4.07, 9.38], "O66": [5.79, 6.92, 4.13], "Si73": [10.12, 3.9, 7.65], "Si80": [5.79, 7.51, 10.6], "Si85": [7.73, 5.98, 7.77], "P108": [6.05, 4.63, 10.05]}}, {"charge": "−1", "unpaired_electrons": 0, "carriers": "on or beside the defect", "lowest_of_the_charges_tried_at_fermi_levels": "above 5.00 eV", "formation_energy_in_r2scan_ev": 8.39, "correction_included_in_hse06_ev": 0.39, "bonds_of_the_added_P": "O at 1.61, O at 1.65, O at 1.66 Å", "unpaired_electrons_tried_in_either_method": [0, 2], "starts": {"HSE06": 1, "r²SCAN": 17}, "largest_force_ev_per_angstrom": 0.015, "relaxed_positions_of_atoms_that_moved_over_0.15_angstrom": {"O2": [6.36, 11.82, 7.38], "O3": [8.75, 4.95, 7.81], "O4": [9.59, 1.81, 4.41], "O6": [7.91, 0.23, 9.72], "O7": [5.77, 9.33, 3.15], "O8": [5.07, 7.99, 9.14], "O10": [10.91, 0.78, 6.34], "O11": [6.58, 6.19, 8.77], "O13": [5.98, 2.01, 6.12], "O14": [11.25, 4.56, 8.58], "O15": [7.08, 6.36, 6.25], "O16": [9.5, 6.32, 1.98], "O18": [7.87, 3.57, 5.34], "O20": [4.49, 7.44, 1.86], "O21": [3.74, 11.18, 11.54], "O22": [7.15, 9.66, 8.51], "O23": [1.21, 10.6, 11.45], "O26": [10.78, 4.19, 1.27], "O27": [2.11, 3.99, 9.76], "O29": [9.53, 4.25, 3.55], "O30": [7.45, 7.88, 10.42], "O31": [10.1, 0.23, 11.07], "O34": [6.63, 11.15, 4.83], "O36": [5.52, 1.85, 1.26], "O37": [3.22, 9.4, 0.63], "O39": [10.54, 11.47, 8.18], "O40": [3.58, 2.47, 2.97], "O42": [4.81, 0.2, 3.26], "O46": [3.09, 4.8, 7.48], "O48": [2.84, 7.09, -0.28], "O49": [8.31, 0.62, 6.34], "O50": [5.79, 5.57, 10.88], "O51": [5.33, 8.18, -0.48], "O53": [10.35, 3.85, 6.07], "O57": [3.94, 1.94, 11.14], "O58": [8.67, 7.57, 8.06], "O60": [1.65, 6.57, 6.13], "O61": [5.67, 11.5, 9.85], "O64": [4.75, 3.89, 9.37], "O65": [2.72, 4.97, 3.12], "O66": [5.78, 6.83, 4.04], "O68": [1.77, 3.38, 1.27], "O71": [6.14, 3.25, 11.44], "O72": [4.25, 4.14, 1.08], "Si73": [10.03, 3.99, 7.68], "Si75": [2.69, 9.97, 11.41], "Si79": [4.04, 7.99, 0.4], "Si80": [6.0, 7.09, 10.19], "Si82": [9.63, 0.53, 5.4], "Si85": [7.77, 6.25, 7.72], "Si87": [5.67, 6.12, 5.48], "Si88": [6.82, 11.21, 8.79], "Si92": [5.38, 10.67, 3.93], "Si94": [5.8, 7.77, 2.75], "Si101": [5.08, 3.03, 0.23], "Si104": [3.07, 3.75, 2.12], "Si105": [5.02, 1.72, 2.79], "Si107": [11.34, 0.33, 0.2], "P108": [6.2, 4.21, 10.1]}}], "notes_on_the_results": {"warnings": ["HSE06 often shares a hole between two O in silica, as at five of our six sites of Al there, where spin resonance finds it on one."]}}